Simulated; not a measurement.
{"series": "Wet etching by HF, with 3 further water molecules: Si–NHSiH₃, with NH₂ or H on the centre", "what_changes": "the number of H groups on the centre", "about": "These values are gathered from the members' own records, and the series may have further members that aren't given here. A pair of members is compared in the methods that have both. The methods disagree on it if two put it in opposite orders, each by more than any stated margin, and it's otherwise too close to tell if one is within that margin. Signs are counted likewise. A percentage is null where the mean size is within the margin. Agreement between methods doesn't show that they're right.", "quantities": [{"quantity": "the free-energy barrier at 25 °C, in kJ/mol, as the largest rise from the separate reactants, their complex or an intermediate", "methods_and_checks": ["Each cluster is a free molecule, whose name gives the bond that breaks after a dash, or as atoms 1 and 2 of its SMILES, and one step's rate isn't a film's etch rate. The functionals' values are def2-TZVPD single points by PySCF 2.15.1, in SMD water unless another continuum is named, on B3LYP-D4's structures, which a learned potential proposed, and with B3LYP-D4's vibrations. Any CCSD(T) is Psi4 1.11's DLPNO, with MP2's correction to the basis limit and ωB97M-V's solvation. The separate reactants are the cluster alone, and the etchant with its waters, each at 1 mol/L but for water, which is pure. Every method's barrier is along the path whose top is the lowest found by ωB97M-V, though it may start from a minimum beside that path, and every method's highest free energy is on that same path, which needn't be the lowest by the other methods. These calculations missed their check against measurements. ωB97M-V's barriers are 13 kJ/mol (17%) off on average for molecules in water, and order 49 of 53 clearly different pairs rightly, but its differences are about as far off as the measured ones are large. Against films' etch rates it's 27 kJ/mol (30%) off for Si, Ge and their compounds, and 44 (54%) too low for metals' oxides. It orders only 24 of 35 clear pairs of films rightly, and wrongly makes nitride faster than silica in dilute HF, and Ge slower than Si in H₂O₂."]}, {"quantity": "the path's highest free energy above the separate reactants at 25 °C, in kJ/mol", "methods_and_checks": ["Each cluster is a free molecule, whose name gives the bond that breaks after a dash, or as atoms 1 and 2 of its SMILES, and one step's rate isn't a film's etch rate. The functionals' values are def2-TZVPD single points by PySCF 2.15.1, in SMD water unless another continuum is named, on B3LYP-D4's structures, which a learned potential proposed, and with B3LYP-D4's vibrations. Any CCSD(T) is Psi4 1.11's DLPNO, with MP2's correction to the basis limit and ωB97M-V's solvation. The separate reactants are the cluster alone, and the etchant with its waters, each at 1 mol/L but for water, which is pure. Every method's barrier is along the path whose top is the lowest found by ωB97M-V, though it may start from a minimum beside that path, and every method's highest free energy is on that same path, which needn't be the lowest by the other methods. These calculations missed their check against measurements. ωB97M-V's barriers are 13 kJ/mol (17%) off on average for molecules in water, and order 49 of 53 clearly different pairs rightly, but its differences are about as far off as the measured ones are large. Against films' etch rates it's 27 kJ/mol (30%) off for Si, Ge and their compounds, and 44 (54%) too low for metals' oxides. It orders only 24 of 35 clear pairs of films rightly, and wrongly makes nitride faster than silica in dilute HF, and Ge slower than Si in H₂O₂."], "members": [{"member": "Si(NH₂)₃–NHSiH₃", "ωB97M-V": 12.2, "PBE0-D3(BJ)": 12.6, "r²SCAN-D4": 5.3, "LC-ωPBE-D3(BJ)": 8.5, "CCSD(T)": 17.4, "ωB97M-V in C-PCM": 23.1}, {"member": "SiH(NH₂)₂–NHSiH₃", "ωB97M-V": 15.4, "PBE0-D3(BJ)": 16.2, "r²SCAN-D4": 10.5, "LC-ωPBE-D3(BJ)": 12.4, "CCSD(T)": 19.4, "ωB97M-V in C-PCM": 22.1}, {"member": "SiH₂(NH₂)–NHSiH₃", "ωB97M-V": 21.6, "PBE0-D3(BJ)": 19.0, "r²SCAN-D4": 14.6, "LC-ωPBE-D3(BJ)": 16.4, "CCSD(T)": 28.6, "ωB97M-V in C-PCM": 26.9}, {"member": "SiH₃–NHSiH₃", "ωB97M-V": 58.2, "PBE0-D3(BJ)": 59.4, "r²SCAN-D4": 57.5, "LC-ωPBE-D3(BJ)": 56.6, "CCSD(T)": 64.0, "ωB97M-V in C-PCM": 65.6}], "agreement": {"margin": 4.0, "all methods": {"on_each_member's_sign": {"agree": 4, "disagree": 0}, "on_each_pair's_order": {"agree": 3, "disagree": 0, "too_close_to_tell": 3}}, "PBE0-D3(BJ) against ωB97M-V": {"on_each_member's_sign": {"agree": 4, "disagree": 0}, "on_each_pair's_order": {"agree": 4, "disagree": 0, "too_close_to_tell": 2}, "mean_difference": -0.05, "mean_absolute_difference_as_percent_of_the_mean_size": 4.7, "mean_absolute_difference_in_changes_between_members_as_percent_of_their_mean_size": 8.2}, "r²SCAN-D4 against ωB97M-V": {"on_each_member's_sign": {"agree": 4, "disagree": 0}, "on_each_pair's_order": {"agree": 5, "disagree": 0, "too_close_to_tell": 1}, "mean_difference": -4.88, "mean_absolute_difference_as_percent_of_the_mean_size": 18.2, "mean_absolute_difference_in_changes_between_members_as_percent_of_their_mean_size": 14.5}, "LC-ωPBE-D3(BJ) against ωB97M-V": {"on_each_member's_sign": {"agree": 4, "disagree": 0}, "on_each_pair's_order": {"agree": 4, "disagree": 0, "too_close_to_tell": 2}, "mean_difference": -3.38, "mean_absolute_difference_as_percent_of_the_mean_size": 12.6, "mean_absolute_difference_in_changes_between_members_as_percent_of_their_mean_size": 8.0}, "CCSD(T) against ωB97M-V": {"on_each_member's_sign": {"agree": 4, "disagree": 0}, "on_each_pair's_order": {"agree": 5, "disagree": 0, "too_close_to_tell": 1}, "mean_difference": 5.5, "mean_absolute_difference_as_percent_of_the_mean_size": 20.5, "mean_absolute_difference_in_changes_between_members_as_percent_of_their_mean_size": 6.7}, "ωB97M-V in C-PCM against ωB97M-V": {"on_each_member's_sign": {"agree": 4, "disagree": 0}, "on_each_pair's_order": {"agree": 4, "disagree": 0, "too_close_to_tell": 2}, "mean_difference": 7.57, "mean_absolute_difference_as_percent_of_the_mean_size": 28.2, "mean_absolute_difference_in_changes_between_members_as_percent_of_their_mean_size": 12.1}}}, {"quantity": "the free energy of the whole reaction with the neutral reagent, between separate molecules with no explicit water at 25 °C, in kJ/mol", "methods_and_checks": ["Each cluster is a free molecule, whose name gives the bond that breaks after a dash, or as atoms 1 and 2 of its SMILES, and one step's rate isn't a film's etch rate. The functionals' values are def2-TZVPD single points by PySCF 2.15.1, in SMD water unless another continuum is named, on B3LYP-D4's structures, which a learned potential proposed, and with B3LYP-D4's vibrations. Any CCSD(T) is Psi4 1.11's DLPNO, with MP2's correction to the basis limit and ωB97M-V's solvation. The separate reactants are the cluster alone, and the etchant with its waters, each at 1 mol/L but for water, which is pure.", "Against eight measured equilibria, ωB97M-V's net reactions are 28 kJ/mol (109%) too favourable for the four in which HF replaces a borate's OH, and 6 (47%) off on average for the rest.", "Against the NBS tables (Wagman et al., J. Phys. Chem. Ref. Data 11, Suppl. 2, 1982), ωB97M-V in SMD hydrates a lone HF 14 kJ/mol (43%) too weakly, and a water 4 kJ/mol (16%) too strongly, which by itself makes the side with HF too high."], "members": [{"member": "Si(NH₂)₃–NHSiH₃", "ωB97M-V": -86.1, "PBE0-D3(BJ)": -81.1, "r²SCAN-D4": -89.2, "LC-ωPBE-D3(BJ)": -81.9, "CCSD(T)": -83.0, "ωB97M-V in C-PCM": -86.6}, {"member": "SiH(NH₂)₂–NHSiH₃", "ωB97M-V": -83.6, "PBE0-D3(BJ)": -78.4, "r²SCAN-D4": -86.9, "LC-ωPBE-D3(BJ)": -79.2, "CCSD(T)": -81.4, "ωB97M-V in C-PCM": -84.4}, {"member": "SiH₂(NH₂)–NHSiH₃", "ωB97M-V": -79.4, "PBE0-D3(BJ)": -74.0, "r²SCAN-D4": -81.6, "LC-ωPBE-D3(BJ)": -75.0, "CCSD(T)": -76.8, "ωB97M-V in C-PCM": -80.1}, {"member": "SiH₃–NHSiH₃", "ωB97M-V": -62.2, "PBE0-D3(BJ)": -56.7, "r²SCAN-D4": -65.0, "LC-ωPBE-D3(BJ)": -57.3, "CCSD(T)": -60.4, "ωB97M-V in C-PCM": -63.7}], "agreement": {"margin": 4.0, "all methods": {"on_each_member's_sign": {"agree": 4, "disagree": 0}, "on_each_pair's_order": {"agree": 5, "disagree": 0, "too_close_to_tell": 1}}, "PBE0-D3(BJ) against ωB97M-V": {"on_each_member's_sign": {"agree": 4, "disagree": 0}, "on_each_pair's_order": {"agree": 5, "disagree": 0, "too_close_to_tell": 1}, "mean_difference": 5.27, "mean_absolute_difference_as_percent_of_the_mean_size": 6.8, "mean_absolute_difference_in_changes_between_members_as_percent_of_their_mean_size": 2.2}, "r²SCAN-D4 against ωB97M-V": {"on_each_member's_sign": {"agree": 4, "disagree": 0}, "on_each_pair's_order": {"agree": 5, "disagree": 0, "too_close_to_tell": 1}, "mean_difference": -2.85, "mean_absolute_difference_as_percent_of_the_mean_size": 3.7, "mean_absolute_difference_in_changes_between_members_as_percent_of_their_mean_size": 4.7}, "LC-ωPBE-D3(BJ) against ωB97M-V": {"on_each_member's_sign": {"agree": 4, "disagree": 0}, "on_each_pair's_order": {"agree": 5, "disagree": 0, "too_close_to_tell": 1}, "mean_difference": 4.47, "mean_absolute_difference_as_percent_of_the_mean_size": 5.8, "mean_absolute_difference_in_changes_between_members_as_percent_of_their_mean_size": 2.8}, "CCSD(T) against ωB97M-V": {"on_each_member's_sign": {"agree": 4, "disagree": 0}, "on_each_pair's_order": {"agree": 5, "disagree": 0, "too_close_to_tell": 1}, "mean_difference": 2.42, "mean_absolute_difference_as_percent_of_the_mean_size": 3.1, "mean_absolute_difference_in_changes_between_members_as_percent_of_their_mean_size": 5.7}, "ωB97M-V in C-PCM against ωB97M-V": {"on_each_member's_sign": {"agree": 4, "disagree": 0}, "on_each_pair's_order": {"agree": 5, "disagree": 0, "too_close_to_tell": 1}, "mean_difference": -0.875, "mean_absolute_difference_as_percent_of_the_mean_size": 1.1, "mean_absolute_difference_in_changes_between_members_as_percent_of_their_mean_size": 4.1}}}]}